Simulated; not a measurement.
{"formula": "Co2Ni3Pt3", "space_group": "Immm", "property": "electric field gradients and quadrupole couplings", "method": {"name": "r²SCAN", "program": "our DFT code", "known_error": "These runs use our DFT code's usual PAW data, as the ground state did."}, "notes": ["The gradients are for atoms at rest. Vzz is the tensor's principal value of largest size. A coupling is the size of eQVzz/h, for the isotope's tabulated quadrupole moment Q (Stone, IAEA, INDC(NDS)-0833, 2021). A site's number counts its element's sites in the structure's order.", "Spin–orbit coupling is left out, which can move the gradients at and beside Pt. In our tests it moved some heavy elements' by next to nothing, and Bi's in Bi₂Se₃ by over half.", "The gradients are those of the magnetic state, whose order, uneven filling of the orbitals or slight distortion can give a site a gradient or an asymmetry that the structure's symmetry forbids. Where it makes a site's atoms differ, the largest is given. An NQR line leaves out the hyperfine field of that order, which would split it.", "The remaining notes are on the crystal's structure and ground state.", "r²SCAN puts the magnetic metals Cr, Fe and Co too low in energy beside many of their compounds, so one that has been made can seem unstable, most of all where that element is among its competing phases.", "r²SCAN can give a metal moments that are too large, or that the real one lacks, and can choose the wrong order."], "caution": "Some of these results are doubtful; see the notes after them.", "structure": {"cell": {"a": 3.585, "b": 3.735, "c": 14.999}, "sites": [["Co", "4i", 0, 0, 0.2503], ["Ni", "2a", 0, 0, 0], ["Ni", "4j", 0.5, 0, 0.3694], ["Pt", "2c", 0.5, 0.5, 0], ["Pt", "4j", 0.5, 0, 0.1299]], "relaxed_in": "r²SCAN", "starting_structure": "a calculated one from the Alexandria database"}, "values": {"sites": {"Co": {"Vzz_1e21_V_per_m2": -3.46, "asymmetry": 0.35, "isotope": "59Co", "quadrupole_coupling_size_MHz": 35.1, "highest_NQR_line_MHz": 7.43}, "Ni1": {"Vzz_1e21_V_per_m2": 1.93, "asymmetry": 0.53, "isotope": "61Ni", "quadrupole_coupling_size_MHz": 7.56, "highest_NQR_line_MHz": 3.96}, "Ni2": {"Vzz_1e21_V_per_m2": 0.27, "asymmetry": 0.05, "isotope": "61Ni", "quadrupole_coupling_size_MHz": 1.07, "highest_NQR_line_MHz": 0.537}, "Pt1": {"Vzz_1e21_V_per_m2": 5.69, "asymmetry": 0.4, "Vzz_axis": "along a"}, "Pt2": {"Vzz_1e21_V_per_m2": 5.66, "asymmetry": 0.25, "Vzz_axis": "along a"}}}, "ground_state": {"method": "r²SCAN", "program": "our DFT code", "energy_above_hull_meV_per_atom": 11, "magnetic_order": "ferromagnetic"}, "notes_on_the_results": {"notes": ["By Löwdin's projections in our DFT code, Pt1's d orbitals hold 9.06 electrons, and dxy + dx²−y² − (dxz + dyz)/2 − dz² is −0.07, with z along the axis of Vzz; Pt2's d orbitals hold 9.04 electrons, and dxy + dx²−y² − (dxz + dyz)/2 − dz² is −0.03, with z along the axis of Vzz. These counts move charge from anions to cations, so they compare only between sites with like neighbours, and to about 0.03 electron. A positive imbalance makes Vzz more positive, but uneven p orbitals, which aren't counted, often outweigh it.", "The gradient at Pt1 and Pt2 is what is left of large parts that cancel.", "The gradient at Ni1 and Ni2 is less sure than the known error says. In our repeats of gradients over 0.3 × 10²¹ V/m² that passed our other checks, our DFT code's and VASP's sizes differed by over a quarter at 17 of 48 sites of Ni, against 4% of the sites of most other elements.", "At Co, Ni1 and Ni2, a coarser mesh of k-points may change the gradient by up to a quarter, or by 0.04 × 10²¹ V/m² where it is small.", "We haven't compared a gradient at Pt1 and Pt2 with measurement, so the known error doesn't cover it."]}, "run_times": {"this_property": ["Our DFT code, r²SCAN single point with electric field gradients (8 atoms, 4,096 k-points, spin-polarised): 5.0 min on 16 vCPUs (Intel Xeon).", "Our DFT code, r²SCAN single point with electric field gradients on a coarser k-mesh as a check (8 atoms, 1,728 k-points, spin-polarised): 48 s on 16 vCPUs (Intel Xeon).", "Our DFT code, r²SCAN single point (8 atoms, 1,125 k-points, spin-polarised): 64 s on 16 vCPUs (AMD EPYC).", "Together these used 1.8 vCPU-hours."]}}